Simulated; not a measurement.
{"formula": "RbLiPbF6", "space_group": "P-31c", "property": "spin–orbit splittings at the band edges", "method": {"name": "r²SCAN with spin–orbit coupling", "program": "dft", "known_error": "In our tests on 11 semiconductors with no atom heavier than tellurium, r²SCAN's split-off energies were typically 5% under the measured ones (in Carrier and Wei, arXiv:cond-mat/0403409), while its gaps are usually too narrow, and its spin splittings have had only one test against measurement (Sakano et al., arXiv:1205.3005)."}, "notes": ["The bands, and so the gap, were made self-consistent with spin–orbit coupling, with no atom moved.", "The crystal has an inversion, which with time reversal keeps every level twofold, so no band's spins are split.", "Coordinates of k are in the reciprocal axes of the conventional cell.", "The remaining notes are on the crystal's structure and ground state.", "The gap of a halide in r²SCAN is typically 25 to 35% too narrow, by our tests."], "structure": {"cell": {"a": 5.459, "c": 12.276}, "sites": [["Rb", "2b", 0, 0, 0], ["Li", "2c", "1/3", "2/3", 0.25], ["Pb", "2d", "2/3", "1/3", 0.25], ["F", "12i", 0.0042, 0.3803, 0.1562]], "relaxed_in": "r²SCAN", "starting_structure": "a calculated one from the Alexandria database"}, "values": {"r²SCAN_gap_without_the_coupling_eV": 4.44, "r²SCAN_gap_with_the_coupling_eV": 4.45, "valence_top_at": "near k = (0.33, 0.33, 0.33)", "conduction_bottom_at": "Γ", "valence_spin_splitting_meV": 0, "valence_spin_splitting_coefficient_α_eV_Å": 0, "conduction_spin_splitting_meV": 0, "conduction_spin_splitting_coefficient_α_eV_Å": 0}, "ground_state": {"method": "r²SCAN", "program": "dft", "energy_above_hull_meV_per_atom": 26, "magnetic_order": "none"}, "notes_on_the_results": {"notes": ["Without the coupling, neither edge is a threefold level that lies clear of the other bands, so no split-off energy is given."]}, "run_times": {"this_property": ["r²SCAN+SOC single point with band energies (18 atoms, 48 k-points, with a search for the band edges over many further k-points): 23 s on 16 vCPUs (AMD EPYC)."]}}